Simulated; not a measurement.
{"formula": "ZnInGaO4", "space_group": "Cmcm", "property": "electronic permittivity and Born charges", "method": {"name": "HSE06 perturbation theory, with the ions held, on the structure from r²SCAN", "program": "dft", "known_error": "In our tests of HSE06 on 19 crystals without moments, the electronic permittivity was typically 2% from the measured one, and at worst 35% too low."}, "notes": ["Those differ slightly, which adds to the error of any difference between the runs, and can by itself fail a check.", "The indices and the reflectance, at normal incidence, hold well below the gap and above the vibrations, and the polarisability is by Clausius and Mossotti's relation. A single permittivity is a mean over directions, and the single index and the reflectance follow from the mean electronic permittivity. The principal indices are listed lowest first, and the birefringence is their spread.", "Tensors have x along a and y in the plane of a and b, and a Born tensor is that of the atom at its site's listed position, with a row for each direction of the field. An element's sites are numbered in the structure's order.", "The structure's stability wasn't tested in HSE06.", "The remaining notes are on the crystal's structure and ground state.", "The gap of an oxide of Zn, Cd, In or tetravalent Sn in r²SCAN is often half the real one."], "caution": "Some of these results are doubtful; see the notes after them.", "values": {"electronic_permittivity": 3.8, "refractive_index": 1.95, "principal_refractive_indices": [1.921, 1.961, 1.969], "birefringence": 0.048, "reflectance_below_the_gap": 0.104, "electronic_polarisability_Å3_per_formula_unit": 9.62, "electronic_permittivity_tensor": [[3.69, 0, 0], [0, 3.88, 0], [0, 0, 3.85]], "born_charges_e": [{"site": "Zn", "mean": 2.16, "tensor": [[1.97, 0, 0], [0, 2.22, 0], [0, 0, 2.28]]}, {"site": "In", "mean": 3.39, "tensor": [[3.31, 0, 0], [0, 3.48, 0.09], [0, -0.07, 3.38]]}, {"site": "Ga", "mean": 2.86, "tensor": [[2.82, 0, 0], [0, 2.94, 0], [0, 0, 2.83]]}, {"site": "O1", "mean": -2.01, "tensor": [[-1.37, 0, 0], [0, -2.33, -0.12], [0, -0.16, -2.32]]}, {"site": "O2", "mean": -2.2, "tensor": [[-2.68, 0.16, 0], [0.15, -1.99, 0], [0, 0, -1.93]]}]}, "measured": ["Measured on InGaZnO4 (phase not stated): electronic permittivity 3.6."], "structure": {"cell": {"a": 5.797, "b": 8.96, "c": 6.419}, "sites": [["Zn", "4c", 0, 0.3383, 0.25], ["In", "4a", 0, 0, 0], ["Ga", "4c", 0, 0.6536, 0.25], ["O", "8f", 0, 0.2367, 0.5119], ["O", "8g", 0.2389, 0.5086, 0.25]], "relaxed_in": "r²SCAN", "starting_structure": "a calculated one from the Alexandria database"}, "ground_state": {"method": "r²SCAN", "program": "dft", "energy_above_hull_meV_per_atom": 62, "magnetic_order": "none"}, "notes_on_the_results": {"notes": ["The field's k-mesh was a little too coarse. So HSE06's response is corrected by two thirds of the change that r²SCAN shows from that mesh to a converged one, since HSE06's electronic permittivity changed by about that share in our tests. Uncorrected, the mean electronic permittivity is 3.77.", "The remaining notes are on the crystal's structure and ground state.", "Another structure of this formula, one from the Materials Project in space group R3m, lies 40 meV per atom below the crystal."]}, "run_times": {"this_property": ["HSE06 single point (14 atoms, 36 k-points): 13 s on 16 vCPUs (AMD EPYC).", "HSE06 DFPT permittivity and Born charges with their ground state (14 atoms, 36 k-points): 8.8 min on 16 vCPUs (AMD EPYC).", "r²SCAN DFPT permittivity and Born charges with their ground state (14 atoms, 36 k-points): 37 s on 16 vCPUs (AMD EPYC).", "r²SCAN DFPT permittivity and Born charges with their ground state (14 atoms, 96 k-points, further k-points of its own for the field's response): 48 s on 16 vCPUs (AMD EPYC).", "Together these used 2.8 vCPU-hours."]}}